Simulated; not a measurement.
{"formula": "KZn2(BO3)Cl2", "space_group": "R32", "property": "point defect", "of": {"defect": "B vacancy"}, "method": {"name": "r²SCAN supercell at one k-point, searched from several starting structures in PBEsol, corrected for its size, and set against HSE06's band edges", "program": "VASP 6.6.1, with our DFT code for the band edges and the permittivity, and pydefect 0.10.1 for the correction"}, "notes": ["Charges from +3 to −3 were calculated, in a supercell of 54 atoms whose images lie 9.9 Å apart. There, at one mean-value k-point, away from Γ, VASP relaxed 36 defect structures with PBEsol, and then, with r²SCAN, the best at each charge that the defect held. A relaxation stops, often at its first step in the second functional, once it is predicted to gain under 4 meV more in the first or 8 meV in the second, and that gain is counted. One that runs out of steps may have up to 50 meV left. The size correction (after Kumagai and Oba) uses a static permittivity of 4.6 to 5.6 by axis.", "At a charge of −1 or above, the vacancy's holes can bond the anions around it in many ways. So further starting structures brought those anions together, or moved one towards the empty site. The most promising new structures, if any, were also relaxed in r²SCAN, and count where it finds them clearly lower. A still lower one isn't ruled out.", "The remaining notes are on the crystal's structure and ground state.", "The gap in r²SCAN is typically 20 to 30% too narrow, by our tests."], "values": {"host_band_gap_eV": 5.59, "stable_charges": [2, 1, 0, -1, -2, -3], "transition_levels": [{"charges": "+2/+1", "above_valence_band_eV": 0.7, "below_conduction_band_eV": 4.89}, {"charges": "+1/0", "above_valence_band_eV": 2.07, "below_conduction_band_eV": 3.52}, {"charges": "0/-1", "above_valence_band_eV": 2.33, "below_conduction_band_eV": 3.26}, {"charges": "-1/-2", "above_valence_band_eV": 2.93, "below_conduction_band_eV": 2.66}, {"charges": "-2/-3", "above_valence_band_eV": 4.74, "below_conduction_band_eV": 0.84}], "formation_energy_with_fermi_level_at_valence_band_top_eV": {"+3": 3.21, "+2": 2.38, "+1": 3.08, "0": 5.16, "-1": 7.48, "-2": 10.41, "-3": 15.15}, "formation_energy_with_fermi_level_in_mid_gap_eV": 4.69, "growth_for_these_energies": {"favours_the_defect": "most", "chemical_potentials_from_elements_at_0_K_eV": {"B": -5.07}, "in_equilibrium_with": ["Cl₂ gas at 1000 K and 1 bar", "O₂ gas at 1000 K and 1 bar", "solid ZnO from the Materials Project", "solid KCl from the Materials Project"]}, "opposite_growth": {"chemical_potentials_from_elements_at_0_K_eV": {"B": -1.52}, "in_equilibrium_with": ["elemental Zn", "solid Zn₄B₆O₁₃ from the Materials Project", "solid K₂ZnCl₄"], "adds_to_formation_energy_eV": 3.54}, "unpaired_electrons": {"+2": 1, "+1": 0, "0": 1, "-1": 0, "-2": 1, "-3": 0}, "capture_of_a_carrier": {"charge_before": -2, "captures": "hole", "zero_phonon_line_eV": 2.93, "relaxation_energy_eV": 1.7, "mean_phonon_energy_meV": 19, "huang_rhys_factor": 88.4, "classical_barrier_to_nonradiative_capture_eV": 0.22, "emission_peak_if_radiative_eV": 1.23, "emission_width_at_300_K_eV": 0.71}}, "structure": {"cell": {"a": 4.948, "c": 26.383}, "sites": [["K", "3a", 0, 0, 0], ["Zn", "6c", 0, 0, 0.1944], ["B", "3b", 0, 0, 0.5], ["O", "9e", 0.2774, 0, 0.5], ["Cl", "6c", 0, 0, 0.2798]], "relaxed_in": "r²SCAN", "starting_structure": "a calculated one from the Materials Project"}, "ground_state": {"method": "r²SCAN", "program": "our DFT code", "energy_above_hull_meV_per_atom": 0, "magnetic_order": "none"}, "notes_on_the_results": {"notes": ["Aligned by the mean electrostatic potential, HSE06's valence-band top lies 0.91 eV below r²SCAN's, and its conduction-band bottom 0.34 eV above r²SCAN's, whose gap is 4.34 eV with the supercell's settings. Unless it is said below, a deep level stays put while those edges move, so its depth changes by that edge's shift.", "At a charge of −3, one O atom nearby moves 1.2 Å away from the site, and then has 3 Zn at 1.88 to 1.96 Å, while 2 other O atoms move 1.1 to 1.2 Å. At a charge of −2, with one unpaired electron and 78% of the atoms' spin on one O, one Zn atom nearby moves 2.3 Å towards the site, and then has 3 O at 1.92 Å and 1 Cl at 2.34 Å. At a charge of −1, one O atom nearby moves 1.1 Å away from the site, and then has 3 Zn at 1.87 to 1.94 Å, while one other O atom moves 0.7 Å, and two O have formed a bond of 1.51 Å. At a charge of 0, with one unpaired electron and 84% of the atoms' spin on two O, one O atom nearby moves 1.4 Å, and then has 1 O at 1.36 Å. At a charge of +1, one O atom nearby moves 1.5 Å, into the empty site, and then has 2 O at 1.43 to 1.48 Å.", "At a charge of −2 the defect can capture a hole from the valence-band top, which frees 2.93 eV. The atoms then move, by 16.9 amu^½ Å in mass-weighted distance, and give 1.70 eV to phonons, so the emission peaks at 1.23 eV. Of that relaxation, 0.33 eV is the correction for the cell's size, mostly for the ions' polarisation beyond it. The motion and its forces are only those within the cell. By the forces that set off that motion, the phonons' mean energy is 19 meV, and so the Huang–Rhys factor is 88. That makes the band 0.43 eV wide at half its height in the cold, and 0.71 eV at 300 K. The two states' parabolas cross 0.22 eV up, which is the classical barrier to capture without light. Any error in HSE06's gap passes into these energies. Stiff modes rule the phonons' mean energy, so the Huang–Rhys factor is a lower bound. The hole is taken from its band's edge, though by this method it first traps itself in this crystal, by 0.42 eV, which would lower the zero-phonon line by as much. In our tests in GaN, this method's emission peaks were 0.15 to 0.9 eV too low.", "Cl₂ and O₂ are taken as no richer than at 1000 K and 1 bar, and all else is at 0 K. With the Fermi level less than 0.54 eV below the conduction-band bottom its energy is below zero, so it would form until it had pushed the Fermi level back.", "At a charge of +3, where it isn't stable, the last carriers may be the band's own, which only so small a cell holds near the defect. The size correction reaches 3.1 eV, so the energy at a charge of +3 and −3 is less sure. The level (+2/+1) lies inside r²SCAN's own valence band, and would leave the gap if it moved with that edge to HSE06's. Its structure at a charge of +2 isn't described here, and may differ by bonds that are broken or made. Only the nearest neighbours are listed, so longer bonds may be left out. HSE06 often makes so wide a gap too narrow, by a few tenths of an eV or, in the widest, by over 2 eV, so levels may lie further from one edge or both than is given, and one just inside the true gap may be missed. The edges' error also passes into the formation energies of charged states, and of those with a shallow or localised carrier."], "on_the_method": {"known_error": "This sort of defect wasn't checked systematically, but donors' levels deeper than 0.1 eV were 0.4 eV from measured ones on average, and anion vacancies' 0.6 eV; formation energies were 0.5 eV off for Schottky and Frenkel pairs, nearly all in halides, and a like calculation of neutral oxygen vacancies was 0.8 eV off."}}, "run_times": {"this_property": ["Our DFT code, r²SCAN single point (9 atoms, 50 k-points): 5 s on 4 vCPUs (AMD EPYC).", "Our DFT code, HSE06 single point with band energies (9 atoms, 32 k-points, bands at 1 k-point): 23 s on 16 vCPUs (AMD EPYC).", "Our DFT code, r²SCAN single point with band energies (9 atoms, 108 k-points, bands at 4 k-points): 5 s on 4 vCPUs (AMD EPYC).", "Our DFT code, r²SCAN DFPT Γ-point phonons, permittivity and Born charges with their ground state (9 atoms, 50 k-points, further k-points of its own for the field's response): 16 s on 16 vCPUs (AMD EPYC).", "pydefect, finite-size charge corrections, 40 runs: 2 to 3 s each on 4 vCPUs, summing to 87 s.", "Its runs, timed or not, include those on the perfect crystal, and any on an element, but not those behind its hull of competing phases."]}}